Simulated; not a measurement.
{"formula": "FrFeF6", "space_group": "R-3m", "property": "electric field gradients and quadrupole couplings", "method": {"name": "r²SCAN+U (U = 2.5 eV on Fe)", "program": "dft", "known_error": "In our tests on 74 crystals, none a known magnet or with a U, 83 quadrupole couplings lay typically 10% from the measured ones, but small ones can be far off, and in four salts with nearly degenerate d orbitals Fe's Mössbauer splittings were mostly 1.6 to 3 times too large."}, "notes": ["The gradients are for atoms at rest. Vzz is the tensor's principal value of largest size.", "We haven't compared a gradient at Fr with measurement, so the known error doesn't cover it.", "The gradients are those of the magnetic state, whose order, uneven filling of the orbitals or slight distortion can give a site a gradient or an asymmetry that the structure's symmetry forbids. Where it makes a site's atoms differ, the largest is given.", "The values leave out spin–orbit coupling.", "The remaining notes are on the crystal's structure and ground state.", "Nearly all the compounds of Fr from which the hull is built are copies of like elements' compounds, so a missing competing phase is likelier than usual.", "In our tests on five chlorides and bromides, the gap in r²SCAN with a U was up to 1.5 eV too narrow. We have tested no fluoride, whose gap may be several eV too narrow.", "With spin–orbit coupling a gap in r²SCAN+U is usually too narrow, so it needn't be nearer the real one than the gap without.", "r²SCAN+U can choose the wrong magnetic order, or give one to a crystal that really has none."], "values": {"sites": {"Fr": {"Vzz_1e21_V_per_m2": -1.28, "asymmetry": 0.0}, "Fe": {"Vzz_1e21_V_per_m2": -0.146, "asymmetry": 0.0}, "F": {"Vzz_1e21_V_per_m2": 19.7, "asymmetry": 0.04, "Vzz_axis": "towards a neighbouring Fe"}}}, "structure": {"cell": {"a": 7.926, "c": 8.006}, "sites": [["Fr", "3a", 0, 0, 0], ["Fe", "3b", 0, 0, 0.5], ["F", "18h", 0.1041, 0.8959, 0.6276]], "relaxed_in": "r²SCAN+U (U = 2.5 eV on Fe)", "starting_structure": "a guess, made by putting other elements into another crystal's structure, with its cell estimated from like compounds, by learned potentials and a fit to DFT's volumes"}, "ground_state": {"method": "r²SCAN+U", "program": "dft", "energy_above_hull_meV_per_atom": 0, "magnetic_order": "antiferromagnetic"}, "notes_on_the_results": {"notes": ["Among the atoms of F, Vzz lies along 3 different directions.", "By Löwdin's projections, F's p orbital along the axis of Vzz holds 1.65 electrons, and the two across it 1.93 each on average. These counts move charge from anions to cations, so they compare only between sites with like neighbours, and to about 0.03 electron. In our tests such counts followed large changes of a gradient, but not always those of about 10%."]}, "run_times": {"this_property": ["r²SCAN+U single point with electric field gradients (16 atoms, 175 k-points, spin-polarised): 16 s on 16 vCPUs (Intel Xeon).", "r²SCAN+U single point (16 atoms, 175 k-points, spin-polarised): 19 s on 16 vCPUs (Intel Xeon).", "Together these used 9.3 vCPU-minutes."]}}